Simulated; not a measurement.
{"formula": "HfWZn4", "space_group": "F-43m", "property": "orbital make-up of the electronic states", "method": {"name": "r²SCAN, with Löwdin's projections of the states", "program": "our DFT code", "known_error": "In our tests on 61 crystals, our DFT code and VASP agreed within 0.05 eV on a centre and 1 point on a share nine times in ten, but another choice of orbitals often changes a share by 10 to 60% of itself, and typically moves a centre by 0.1 eV, or by 0.3 for an early metal's d and 0.7 for a metal's p."}, "notes": ["Our DFT code projects the states on free atoms' orbitals, made orthogonal by Löwdin's method, and our own script averages over energy, so counts and shares are approximate.", "A shell's centre is the mean energy of the middle 80% of its filled states, over all its element's atoms, and its marks are the means around their 10% and 90% points. Its count includes its share of the bonds, so a formally empty shell has one too.", "In our tests against measurement (in arXiv:1505.05245 and arXiv:2007.11150), r²SCAN put the d states of Zn and Cd 1.6 to 3.2 eV too high.", "Energies are from the Fermi level, and states are counted down to −17 eV. A shell may have gaps between its marks, so its centre is a mean and needn't be a level. Weight in a distant band can pull a mark far out, and the centre too.", "Densities of states are of both spins, and are converged to about 5%, except beside narrow peaks and in dips. Those at the Fermi level are averaged over about 0.1 eV, so beside a steep edge they take in its tail.", "The rest of the states lies in shells that aren't named, such as most elements' outer s, or in no orbital, as between the atoms. Most metals' empty p shells aren't projected on, so their neighbours' counts and shares take in part of that weight.", "These states are calculated without spin–orbit coupling, which would split Hf 5d and W 5d."], "structure": {"cell": {"a": 7.06}, "sites": [["Hf", "4a", 0, 0, 0], ["W", "4c", 0.25, 0.25, 0.25], ["Zn", "16e", 0.6244, 0.6244, 0.6244]], "relaxed_in": "r²SCAN", "starting_structure": "a calculated one from the Alexandria database"}, "values": {"filled_shells": {"Hf 5d": {"electrons_per_atom": 3.7, "centre_eV": -1.82, "lower_mark_eV": -6.3, "upper_mark_eV": -0.4}, "W 5d": {"electrons_per_atom": 5.5, "centre_eV": -1.31, "lower_mark_eV": -4.5, "upper_mark_eV": -0.3}, "Zn 3d": {"electrons_per_atom": 9.9, "centre_eV": -7.41, "lower_mark_eV": -8.1, "upper_mark_eV": -6.8}}, "states_at_the_fermi_level_per_eV_per_atom": 0.43, "mean_states_per_eV_per_atom_in_ranges_from_the_fermi_level": {"−1.5 to 0 eV": 0.79, "−0.3 to 0 eV": 0.51, "0 to 0.3 eV": 0.35, "0 to 1.5 eV": 0.22}, "shares_at_the_fermi_level_percent": {"W 5d": 58, "Hf 5d": 12, "Zn 3d": 2, "the rest": 27}, "states_at_the_fermi_level_per_eV_per_atom_of_its_element": {"Hf 5d": 0.32, "W 5d": 1.48, "Zn 3d": 0.016}}, "ground_state": {"method": "r²SCAN", "program": "our DFT code", "energy_above_hull_meV_per_atom": 60, "magnetic_order": "none"}, "notes_on_the_results": {"notes": ["Within 1.5 eV of the Fermi level the density of states, per eV and atom and averaged over about 0.1 eV, is highest (1.48) at −0.45 eV. It stays above half of that from −0.78 to −0.23 eV. Within 1.5 eV of the Fermi level it is lowest (0.062) at +1.45 eV."]}, "run_times": {"this_property": ["Our DFT code, r²SCAN single point with density of states (6 atoms, 9×9×9 k-mesh, 16×16×16 k-mesh for the density of states): 30 s on 4 vCPUs (AMD EPYC)."]}}